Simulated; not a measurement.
{"formula": "MgNi2Sn2", "space_group": "Pmmn", "property": "relaxed structure and formation energy", "method": {"name": "r²SCAN", "program": "dft", "known_error": "On alloys and other crystals with few anions or none in our tests, it missed measured formation enthalpies by 0.05 eV per atom and volumes by 1.5% on average. Its competing phases and elements may have used any of our builds. Put on one zero, their energies agreed within 0.13 meV per atom in nine of ten, but about one magnetic run in fifty ended in another state."}, "notes": ["A learned potential took the relaxation's first steps, and DFT finished it. No distortion of lower symmetry was looked for, except any that an order of spins or orbitals brings, so the crystal may be unstable against one.", "The values with spin–orbit coupling rest on a further run, with no atom moved. All the others leave it out.", "The hull is built from a list of measured and predicted phases of these elements, in the same method. Most of those were relaxed by a learned potential and then loosely by DFT, which in a few left the potential's cell as it was.", "In our tests the cohesive energies of 22 transition metals missed by 0.4 eV per atom on average, and a compound carries its elements' errors in proportion.", "The states at the Fermi level are averaged over about 0.1 eV.", "A label such as Ni1 counts that element's sites, in the structure's order.", "The formation energy is relative to hcp Mg, ferromagnetic fcc Ni and grey Sn.", "Our list of phases has no other structure of this formula, so none was compared.", "r²SCAN puts grey tin, the reference for Sn, about 0.1 eV per atom too far below white tin, the metal (against the real difference in Mehl et al., arXiv:2010.07168). So a metal's formation energy can be about 0.1 eV too high for each Sn atom, as our fit to measured intermetallics also finds, with a wide scatter. That changes its energy above the hull only where elemental Sn is a competing phase."], "structure": {"origin_choice": 2, "cell": {"a": 4.276, "b": 4.4, "c": 9.139}, "sites": [["Mg", "2a", 0.25, 0.25, 0.1705], ["Ni", "2b", 0.25, 0.75, 0.0093], ["Ni", "2b", 0.25, 0.75, 0.3348], ["Sn", "2a", 0.25, 0.25, 0.4929], ["Sn", "2a", 0.25, 0.25, 0.836]], "relaxed_in": "r²SCAN", "before_relaxation": {"source": "a calculated one from the Alexandria database", "space_group": "Pmmn", "origin_choice": 2, "cell": {"a": 4.32, "b": 4.44, "c": 9.265}, "sites": [["Mg", "2a", 0.25, 0.25, 0.1704], ["Ni", "2b", 0.25, 0.75, 0.0097], ["Ni", "2b", 0.25, 0.75, 0.3332], ["Sn", "2a", 0.25, 0.25, 0.4922], ["Sn", "2a", 0.25, 0.25, 0.8351]]}}, "values": {"formation_energy_eV_per_atom": -0.242, "energy_above_hull_meV_per_atom": 6, "cohesive_energy_eV_per_atom": 3.75, "band_gap_eV": 0.0, "states_at_fermi_level_per_eV_per_atom": 0.38, "unenhanced_sommerfeld_coefficient_mJ_per_K2_per_mol_of_atoms": 0.89, "density_g_per_cm3": 7.32, "volume_Å3_per_atom": 17.19, "magnetic_order": "none", "formation_energy_with_spin_orbit_eV_per_atom": -0.24, "band_gap_with_spin_orbit_eV": 0.0, "states_at_fermi_level_with_spin_orbit_per_eV_per_atom": 0.38, "dimensions_of_bonding": 3, "is_polar": false, "nearest_neighbours_Å": {"Ni–Sn": 2.56, "Mg–Ni": 2.65}, "neighbours": {"Mg": "6 Ni (2 at 2.65, 2 at 2.66 and 2 at 2.70 Å) and 6 Sn (1 at 2.95, 1 at 3.06 and 4 at 3.07 Å)", "Ni1": "4 Sn (2 at 2.56 and 2 at 2.71 Å), 4 Mg (2 at 2.65 and 2 at 2.70 Å) and 5 Ni (1 at 2.97 and 4 at 3.07 Å)", "Ni2": "6 Sn (2 at 2.63, 2 at 2.65 and 2 at 2.66 Å), 2 Mg at 2.66 Å and 1 Ni at 2.97 Å", "Sn1": "4 Ni (2 at 2.63 and 2 at 2.66 Å), 1 Mg at 2.95 Å and 5 Sn (4 at 3.07 and 1 at 3.14 Å)", "Sn2": "6 Ni (2 at 2.56, 2 at 2.65 and 2 at 2.71 Å), 5 Mg (1 at 3.06 and 4 at 3.07 Å) and 1 Sn at 3.14 Å"}, "lowest_mixture_of_other_formulas": [{"formula": "MgNiSn", "space_group": "Pnma", "share_of_atoms": 0.6, "formation_energy_eV_per_atom": -0.274, "structure_is_from": "Alexandria"}, {"formula": "NiSn", "space_group": "P6_3/mmc", "share_of_atoms": 0.4, "formation_energy_eV_per_atom": -0.21}], "energy_above_that_mixture_meV_per_atom": 6}, "notes_on_the_results": {"notes": ["The relaxed crystal is itself among the listed phases, one from Alexandria.", "No lower state came from starting with parallel or opposed spins."]}, "run_times": {"relaxation_and_ground_state": ["The learned potential PET-OMat, first guess at the structure, which DFT may not use (10 atoms): 12 s on 4 vCPUs (AMD EPYC).", "r²SCAN single point, 10 runs (10 atoms): from 12 s (60 k-points, spin-polarised) to 43 s (196 k-points, spin-polarised, light settings) on 4 vCPUs (AMD EPYC), summing to 3.5 min.", "r²SCAN single point, 4 runs (20 atoms, spin-polarised, light settings): from 16 s (98 k-points) to 24 s (96 k-points) on 16 vCPUs (AMD EPYC), summing to 79 s.", "r²SCAN relaxation, 2 runs (10 atoms): 10 s (216 k-points, 5 steps) and 14 s (512 k-points, 4 steps) on 16 vCPUs (AMD EPYC).", "r²SCAN single point with band energies (10 atoms, 252 k-points, bands at 246 k-points): 16 s on 16 vCPUs (AMD EPYC).", "r²SCAN single point with density of states (10 atoms, 120 k-points, 960-point k-mesh for the density of states): 11 s on 16 vCPUs (AMD EPYC).", "r²SCAN+SOC single point with density of states (10 atoms, 120 k-points, 960-point k-mesh for the density of states): 32 s on 16 vCPUs (AMD EPYC).", "Together these used 58 vCPU-minutes."]}}